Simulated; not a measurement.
{"material": "amorphous Ta₅₅Ge₄₀Zn₅ oxide", "family": "optical oxide films and glasses", "design": {"base": "Ta", "second": "Zn", "second_percent": 5, "third": "Ge", "third_percent": 40, "fourth": null, "fourth_percent": 0}, "nominal_atomic_percent": {"Ge": 12.4, "O": 68.99, "Ta": 17.05, "Zn": 1.55}, "method": "One cell of this glass, which learned potentials quenched from the melt and DFT then relaxed. One cell's values scatter about the glass's. Springs kept the hot anions from pairing. So fast a quench leaves more disorder than a real glass has, and the composition may really crystallise or unmix. VASP then calculated the cells in r²SCAN+rVV10 at one k-point, without spin. A cell counts as relaxed if no force is over 0.15 eV/Å. A learned potential proposes how the ions follow a strain or a field, and directions in which it slides are pinned. That can leave one cell's modulus a fifth too high. The moduli are Voigt's averages, an upper bound. Neighbours are counted within 1.32 times the cation's usual distance to its three nearest anions, and their means are over the cations. The mean bond length averages each kind of bond's median. The formation energy is from the elements' crystals and molecules, whose runs had their own cutoff and k-meshes, with no correction. The electrons' responses are plain r²SCAN's. The spectrum is of independent electrons on a finer mesh, with the empty bands raised by HSE06's shift. Tauc's line is fitted where α is 30,000 to 200,000 per cm, and no gap is given where it ends well below the cells' lowest transitions. The index is at 633 nm, from ε∞ in a finite field, with that spectrum's dispersion.", "check_against_measurements": {"summary": "Against measurements on dense films and bulk glasses of oxides and oxynitrides, this method's mean error, and its root-mean-square error in a change, were: density 1% low and 5% (45 cases); Young's modulus 18% low and 21% (29 cases); index 1% high and 3% (34 cases); dielectric constant κ 3% low and 37% (76 cases); Tauc gap 13% low and 23% (31 cases, and 1 with no value). Over amorphous materials of all sorts, they were 1% high and 2% for 50 bond lengths, and 1% high and 13% for 53 coordination numbers. No formation energy or thermal conductivity was compared.", "properties": {"density": {"bar": "met", "least_change_taken_as_resolved": "12%"}, "Young's modulus": {"bar": "missed, with an error in a change of 21% (23% among films), against a bar of 11% and 64% for predicting no change", "least_change_taken_as_resolved": "26%"}, "refractive index": {"bar": "missed, with an error in a change of 4.1% among films, against a bar of 3.5% and 19% for predicting no change", "least_change_taken_as_resolved": "7%"}, "dielectric constant κ": {"bar": "missed, with an error in a change of 37% (45% among films), against a bar of 15% and 90% for predicting no change", "least_change_taken_as_resolved": "57%"}, "Tauc gap": {"bar": "missed, with an error in a change of 23%, against a bar of 9% and 39% for predicting no change", "least_change_taken_as_resolved": "26%"}, "mean bond length": {"bar": "missed, with an error in a change of 2.7% among films, against a bar of 2% and 22% for predicting no change", "least_change_taken_as_resolved": "4%"}, "mean coordination number": {"bar": "missed, with an error in a change of 13% (15% among films), against a bar of 10% and 69% for predicting no change", "least_change_taken_as_resolved": "17%"}}}, "atoms_in_the_cell": {"Ge": 12, "O": 70, "Ta": 18, "Zn": 1}, "density_g_per_cm3": 6.4, "youngs_modulus_gpa": 66.185, "mean_coordination": 4.968, "mean_bond_length_angstrom": 1.887, "formation_energy_ev_per_atom": -2.506, "bulk_modulus_gpa": 38.685, "shear_modulus_gpa": 27.24, "failures": [], "structure_from_the_learned_potential": {"cubic_cell_side_angstrom": 11.25, "positions_angstrom": {"Ge": [[1.258, 6.077, 0.451], [7.462, 9.172, 6.057], [8.031, 3.997, 6.364], [9.825, 2.406, 4.581], [4.806, 2.664, 2.315], [3.534, 1.604, 5.072], [3.558, 6.971, 5.155], [2.517, 4.381, 6.13], [0.771, 2.395, 1.034], [5.28, 5.57, 7.339], [1.761, 11.053, 2.935], [0.875, 4.524, 3.352]], "O": [[8.403, 5.692, 9.961], [7.892, 2.905, 10.55], [1.509, 4.342, 7.6], [2.915, 8.55, 10.442], [4.707, 10.868, 0.17], [5.803, 4.419, 8.773], [10.712, 3.686, 3.827], [6.758, 6.635, 8.122], [7.717, 3.02, 7.727], [6.453, 2.141, 1.884], [4.994, 2.349, 10.284], [7.069, 8.134, 4.691], [8.426, 0.414, 0.549], [3.633, 1.724, 1.422], [0.808, 1.116, 2.237], [10.355, 11.187, 7.644], [8.438, 5.961, 4.025], [2.822, 8.969, 7.411], [2.002, 0.04, 10.896], [1.651, 11.238, 6.378], [8.229, 3.072, 4.941], [6.471, 0.901, 8.537], [1.332, 3.89, 1.782], [2.633, 6.147, 1.517], [0.951, 1.905, 8.478], [10.0, 8.318, 4.296], [8.546, 10.386, 5.438], [8.465, 4.129, 1.399], [2.23, 2.486, 5.906], [4.501, 0.859, 6.317], [6.432, 6.283, 2.525], [2.244, 9.859, 1.794], [4.571, 2.582, 4.055], [9.086, 1.77, 3.001], [0.748, 10.045, 4.079], [4.471, 6.199, 3.866], [10.449, 2.691, 6.332], [9.123, 5.312, 6.938], [4.211, 4.302, 6.622], [4.553, 8.167, 2.007], [0.752, 7.718, 0.376], [8.523, 8.422, 7.285], [10.324, 2.612, 0.529], [9.299, 7.911, 1.592], [10.531, 3.98, 9.458], [2.901, 8.521, 4.739], [1.787, 2.571, 10.815], [2.341, 6.231, 6.12], [0.091, 8.89, 6.629], [10.283, 7.402, 8.714], [5.183, 6.479, 11.226], [9.208, 10.348, 2.625], [7.149, 9.204, 0.767], [5.801, 10.639, 2.942], [2.996, 0.291, 4.032], [10.628, 0.787, 4.851], [4.178, 6.471, 8.511], [10.894, 10.087, 0.651], [6.041, 9.942, 6.545], [10.784, 5.451, 0.56], [4.72, 4.307, 1.801], [1.723, 5.263, 10.228], [3.758, 0.442, 8.944], [9.153, 9.578, 9.954], [6.634, 5.037, 5.912], [5.12, 6.967, 6.072], [0.2, 6.142, 3.091], [5.195, 9.405, 8.878], [0.607, 9.566, 9.411], [2.272, 4.466, 4.329]], "Ta": [[8.251, 2.119, 1.425], [8.967, 9.827, 0.629], [0.255, 1.246, 6.922], [9.446, 4.415, 11.079], [6.499, 6.39, 4.355], [9.734, 6.949, 3.096], [6.554, 2.714, 9.259], [9.963, 10.272, 4.226], [10.349, 9.373, 8.46], [1.085, 3.716, 9.274], [1.679, 9.446, 5.927], [3.773, 8.25, 8.86], [5.481, 9.709, 1.507], [3.611, 1.006, 10.834], [8.683, 6.597, 8.188], [1.347, 9.512, 0.087], [4.555, 6.223, 1.676], [5.138, 11.126, 7.792]], "Zn": [[6.356, 5.898, 9.99]]}}, "structure_relaxed_by_dft": {"cubic_cell_side_angstrom": 11.13, "positions_angstrom": {"Ge": [[1.178, 6.013, 0.747], [7.398, 9.034, 5.958], [7.99, 3.853, 6.29], [9.769, 2.329, 4.476], [4.729, 2.618, 2.266], [3.584, 1.63, 5.097], [3.612, 6.897, 4.993], [2.52, 4.331, 6.094], [0.806, 2.419, 1.02], [5.297, 5.497, 7.208], [1.843, 11.0, 2.9], [0.914, 4.478, 3.371]], "O": [[8.262, 5.731, 9.955], [7.828, 2.911, 10.451], [1.53, 4.453, 7.578], [2.746, 8.363, 10.396], [4.549, 10.794, 0.096], [5.85, 4.36, 8.641], [10.587, 3.61, 3.619], [6.7, 6.587, 7.987], [7.603, 2.787, 7.575], [6.341, 2.015, 1.83], [4.871, 2.373, 10.124], [7.054, 8.026, 4.557], [8.327, 0.429, 0.426], [3.487, 1.716, 1.427], [0.827, 1.191, 2.274], [10.284, 11.096, 7.571], [8.481, 5.875, 3.851], [2.742, 8.732, 7.373], [1.82, 0.132, 10.821], [1.694, 11.053, 6.399], [8.165, 2.989, 4.824], [6.424, 0.747, 8.621], [1.311, 3.997, 1.702], [2.683, 6.126, 1.618], [0.827, 2.012, 8.449], [9.955, 8.182, 3.967], [8.518, 10.235, 5.373], [8.262, 4.051, 1.461], [2.236, 2.408, 6.015], [4.608, 0.927, 6.318], [6.468, 6.184, 2.374], [2.412, 9.843, 1.744], [4.576, 2.602, 4.021], [9.015, 1.621, 2.951], [0.809, 9.927, 3.971], [4.519, 5.987, 3.778], [10.4, 2.718, 6.207], [9.05, 5.157, 6.927], [4.221, 4.214, 6.526], [4.54, 8.04, 2.159], [0.675, 7.686, 0.768], [8.473, 8.296, 7.184], [10.232, 2.662, 0.548], [9.035, 7.834, 1.41], [10.342, 4.113, 9.427], [2.999, 8.48, 4.653], [1.827, 2.657, 10.682], [2.322, 6.155, 5.877], [0.034, 8.794, 6.46], [10.257, 7.284, 8.583], [5.014, 6.633, 10.978], [8.999, 10.195, 2.55], [6.887, 9.263, 0.795], [5.517, 10.679, 2.94], [2.99, 0.311, 4.106], [10.598, 0.745, 4.811], [4.096, 6.289, 8.358], [10.705, 10.008, 0.656], [5.966, 9.768, 6.483], [10.44, 5.549, 0.908], [4.737, 4.236, 1.633], [1.51, 5.346, 10.291], [3.612, 0.413, 8.793], [8.983, 9.406, 9.779], [6.635, 4.937, 5.798], [5.141, 6.884, 5.945], [0.403, 6.14, 3.171], [5.083, 9.227, 8.846], [0.574, 9.437, 9.351], [2.308, 4.169, 4.292]], "Ta": [[8.144, 2.039, 1.405], [8.754, 9.672, 0.576], [0.334, 1.273, 6.841], [9.257, 4.426, 11.058], [6.534, 6.264, 4.225], [9.726, 6.765, 2.776], [6.496, 2.631, 9.168], [9.887, 10.106, 4.094], [10.23, 9.277, 8.316], [1.023, 3.818, 9.225], [1.683, 9.298, 5.829], [3.683, 8.039, 8.843], [5.2, 9.684, 1.545], [3.462, 1.049, 10.643], [8.633, 6.499, 8.129], [1.27, 9.422, 0.125], [4.58, 6.168, 1.607], [5.095, 10.936, 7.769]], "Zn": [[6.239, 5.888, 9.866]]}}, "run_times": ["melt and quench on the learned potential PET-MAD-S 1.6 (with VASP's single points, to correct its pressure), 6 runs (96 to 103 atoms): 6,453 to 13,986 s each on 4 vCPUs (AMD EPYC, Intel Xeon).", "r²SCAN+rVV10 relaxation in VASP, 6 runs (96 to 103 atoms): 1,163 to 2,686 s each on 16 vCPUs (AMD EPYC, Intel Xeon).", "r²SCAN response to a field in VASP, 4 runs (96 to 101 atoms): 2,306 to 3,760 s each on 16 vCPUs (AMD EPYC, Intel Xeon).", "r²SCAN+rVV10 force constants in VASP, 4 runs (96 to 101 atoms): 1,050 to 1,915 s each on 16 vCPUs (AMD EPYC, Intel Xeon).", "r²SCAN+rVV10 elastic constants in VASP, with no result: 1,789 s on 16 vCPUs (AMD EPYC).", "HSE06 levels in VASP, 4 runs (96 to 101 atoms): 233 to 371 s each on 16 vCPUs (AMD EPYC, Intel Xeon).", "r²SCAN optical spectrum in VASP, 4 runs (96 to 101 atoms): 772 to 962 s each on 16 vCPUs (AMD EPYC, Intel Xeon).", "r²SCAN+rVV10 elastic constants in VASP, 5 runs (96 to 103 atoms): 1,470 to 3,455 s each on 16 vCPUs (AMD EPYC, Intel Xeon)."]}